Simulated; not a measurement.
{"subject": "A step of wet etching: the Si–Si bond of SiHF₂–SiH₃, attacked in water by H₂O₂ with NH₃, as an oxidant, with 3 further water molecules", "context": "The cluster is a free molecule that stands for one site of silicon, with no lattice to hold it. The etchant is met in the SC-1 clean. Clusters and etchants are crossed systematically, so this needn't be a workable etch, and one step's rate isn't a film's etch rate.", "cluster_smiles": "F[SiH:1](F)[SiH3:2]", "etchant_smiles": "[OH:3][OH:4].N", "numbered_atoms": "1 is the centre, 2 leaves it, and 3 or an atom like it attacks, and parts from 4. Protons on N, O, S and halogens are free to move, so the names are of the starting forms.", "total_charge": 0, "method": {"search": "A learned potential (OrbMol-v2), with a correction for the solvent that we fitted to DFT, searched at random for the complexes, intermediates and saddles, with protons passing directly or by way of the other molecules. It kept only paths on which the named etchant breaks the named bond, though a water may bind the centre too, and which leave the cluster's other bonds whole. So an attack by another of the molecules, on another bond or on a capping group may be faster. Most of that search ran on a quicker network that we taught to copy the potential, which then refined the lowest. All structures are closed shells, so no path by way of radicals, or of the solid's own electrons and holes, was searched.", "structures_and_vibrations": "B3LYP-D4 in PySCF, in a C-PCM continuum of water with SMD's radii (but at least 2 Å for metals), then converged the lowest candidates, followed each saddle downhill to both its ends by relaxations in short steps, and gave the vibrations, by differences of its forces. Its basis is def2-SVP on H to F, and def2-TZVP on heavier atoms without the main groups' f functions, with diffuse functions on N, chalcogens and halogens. Every structure, vibration and energy here is from DFT or beyond. ", "energies": "Final energies are single points by PySCF, in the def2-TZVPD basis with density fitting, in SMD's continuum of water at 25 °C, with SMD18's radii for Br and I and at least 2 Å for each metal. Elements past Kr have def2's scalar-relativistic core potentials, and there is no other relativity, no spin–orbit coupling and no counterpoise correction. The second continuum is C-PCM, with 1.2 times the van der Waals radii (1.32 Å for H, and at least 2.4 Å for metals) and no surface tensions. The values in a vacuum are on the same structures. There most ions with two or more negative charges don't bind their last electrons, which only the basis holds in. CCSD(T) is a composite estimate of its basis limit in a vacuum, with ωB97M-V's solvation energy added: Hartree–Fock in quadruple zeta, MP2's correlation extrapolated from triple and quadruple zeta (both by PySCF), and Psi4's DLPNO-CCSD(T) less its local MP2 in triple zeta, with its normal cut-offs, but for a tight one on pairs and looser ones on triples. The bases are jun-cc-pV(n+d)Z for H, B to F and Al to Cl, cc-pwCVnZ for the d block, and aug-cc-pwCVnZ less its highest diffuse shell for the heavier p block, with core potentials from Cu on. The d block's outer cores and the heavier p block's d shells are correlated, and other cores are frozen. On 14 small reactions of ours, the local approximation was 0.014 eV (0.6% of their mean size) from canonical CCSD(T) on average, and at most 0.04 eV (3%), and bound every complex a little too weakly.", "charges_and_bond_orders": "Charges, Wiberg's bond orders (both in intrinsic atomic orbitals) and frontier levels are ωB97M-V's in SMD. Atoms are numbered by their lines in that point's own structure, and angles are in degrees.", "free_energies": "A free energy adds to each method's energy the zero-point and thermal terms of a rigid rotor and harmonic oscillator, with Grimme's free-rotor entropy for soft modes, at 1 mol/L. Each state is the lowest arrangement that was found for it, with no symmetry number or entropy of conformers, so values are for one bond. Changes of conformer and of hydrogen bonds, the moves of protons away from an intermediate's centre or within the reactants' and products' complexes, and a metal's uptake of water are all taken to be fast.", "barriers_and_rates": "The barrier is the largest rise in free energy along the path, from the separate reactants, their complex, or any intermediate that is reached before that rise's top. B3LYP-D4, with estimated thermal terms, judges which minima off the path are so reached. But where such a minimum seemed deep enough to raise the barrier, and its way in lay within about 30 kJ/mol of that top, ωB97M-V at 25 °C settles it for all methods. Every method's barrier is along the path that is lowest by ωB97M-V, which needn't be its own lowest. Rates are Eyring's, with no tunnelling or recrossing. The continuum is that of pure water at 25 °C at every temperature, which is a rough stand-in for a hot or concentrated bath, and its own entropy is counted in the energy. Bringing molecules together costs a gas's entropy here, so a barrier from the separate reactants probably grows too fast with temperature, by roughly 15 kJ/mol in 100 K, and these rates give no reliable activation energy."}, "known_errors": "These calculations missed their check against measurements, in every method. On 31 measured rates of molecules in water, ωB97M-V's barriers are 13 kJ/mol (17%) off on average, which is over a hundredfold in rate. It orders 49 of 53 clearly different pairs of molecules' rates rightly, but its differences are about as far off as the measured ones are large. Against 19 etch rates of Si, Ge and their compounds, each taken as one site's barrier, it's 27 kJ/mol (30%) off, and orders only 16 of 21 clear pairs rightly, so it doesn't predict selectivities. Its 22 activation energies are 30 kJ/mol (51%) too low on average. No molecule tested an oxidation, fluoride's attack on Si, or any bond of Si or Ge but Si–O, and nothing tested HfO₂, ZrO₂, a low-k film or any III–V compound but AlN. For Si–Si and Si–H bonds, ωB97M-V's barriers are 4 kJ/mol (5%) off on average against five etch rates of silicon, in baths with no oxidant. In our oxidations by peroxides, ωB97M-V is on average 14 kJ/mol (about 12% of the barrier) above CCSD(T) at 100 highest saddles whose O–O is over 1.7 Å, by up to 49, but on average level with it at 292 shorter ones. So a barrier with a long O–O is probably too high, and its choice between two mechanisms with unlike O–O lengths is unreliable. The products' complex is the lowest oxidised form that was found, which may lie further steps beyond the last saddle. In our own tests, three new searches in place of the one, with an earlier and less thorough way of following them up, moved 102 barriers by 4 kJ/mol (6%) on average, 13 of them by over 10, and by at most 26. Converging and vibrating the structures again in a triple-zeta basis on every atom moved 21 smaller cases' barriers by 1.2 kJ/mol (1.4%) on average, and by at most 4. The forces leave out the grid's response. Adding it, on a finer grid, moved 34 structures' free energies by 0.3 kJ/mol on average (0.4% of a typical barrier), and by at most 3.", "separate_reactants": {"about": "The zero of every level is the cluster alone at 1 mol/L, and the etchant together with its waters at 1 mol/L, each in the continuum. That leaves out the coming together of NH₃ and H₂O₂ from a dilute bath, whose free energy is +3 kJ/mol by ωB97M-V at 1 mol/L, from three waters round each.", "cluster": {"centre": "Si2", "centre's_charge": 1.35, "centre's_neighbours": [{"atoms": "Si2–Si4", "group": "SiH₃, which leaves", "length_ang": 2.346, "bond_order": 0.95, "charge": 0.35}, {"atoms": "Si2–F1", "group": "F", "length_ang": 1.621, "bond_order": 0.63, "charge": -0.59, "hydrogen_bonds_accepted": 0, "angle_from_the_leaving_atom": 110}, {"atoms": "Si2–F3", "group": "F", "length_ang": 1.621, "bond_order": 0.63, "charge": -0.59, "hydrogen_bonds_accepted": 0, "angle_from_the_leaving_atom": 109}, {"atoms": "Si2–H5", "group": "H", "length_ang": 1.476, "bond_order": 0.89, "charge": -0.18, "angle_from_the_leaving_atom": 119}], "highest_filled_eV": -10.514, "lowest_empty_eV": 1.002}, "etchant_with_its_waters": {"molecules": "H₂O₂ + NH₃ + 3 H₂O", "highest_filled_eV": -10.094}}, "mechanism": "oxidation in several steps", "lowest_path_found": [{"point": "the reactants' complex", "molecules": "Si₂H₄F₂ + H₂O₂ + NH₃ + 3 H₂O", "free_energy_at_25_C_kJ_per_mol": {"ωB97M-V": 23.2, "PBE0-D3(BJ)": 25.6, "r²SCAN-D4": 22.5, "LC-ωPBE-D3(BJ)": 25.8, "CCSD(T)": 29.7, "ωB97M-V in C-PCM": 25.5}, "energy_without_thermal_terms_by_ωB97M-V_kJ_per_mol": -32.5, "centre": "Si2", "centre's_charge": 1.31, "centre's_neighbours": [{"atoms": "Si2–Si4", "group": "SiH₃, which leaves", "length_ang": 2.344, "bond_order": 0.94, "charge": 0.35}, {"atoms": "Si2–F1", "group": "F", "length_ang": 1.642, "bond_order": 0.58, "charge": -0.61, "hydrogen_bonds_accepted": 0, "angle_from_the_leaving_atom": 106}, {"atoms": "Si2–F3", "group": "F", "length_ang": 1.625, "bond_order": 0.62, "charge": -0.59, "hydrogen_bonds_accepted": 0, "angle_from_the_leaving_atom": 113}, {"atoms": "Si2–H11", "group": "H", "length_ang": 1.471, "bond_order": 0.88, "charge": -0.18, "angle_from_the_leaving_atom": 122}]}, {"point": "saddle 1", "what": "Between the two ends of its descents, Si2–O6 forms and H16 moves from O6 to N7.", "unstable_mode_per_cm": "730i", "that_mode_mostly_changes": ["N7–H16", "O6–H16"], "free_energy_at_25_C_kJ_per_mol": {"ωB97M-V": 27.8, "PBE0-D3(BJ)": 32.0, "r²SCAN-D4": 24.0, "LC-ωPBE-D3(BJ)": 29.6, "CCSD(T)": 38.0, "ωB97M-V in C-PCM": 32.9}, "energy_without_thermal_terms_by_ωB97M-V_kJ_per_mol": -19.3, "centre": "Si2", "centre's_charge": 1.31, "centre's_neighbours": [{"atoms": "Si2–Si4", "group": "SiH₃, which leaves", "length_ang": 2.33, "bond_order": 0.95, "charge": 0.35}, {"atoms": "Si2–F1", "group": "F", "length_ang": 1.642, "bond_order": 0.59, "charge": -0.61, "hydrogen_bonds_accepted": 0, "angle_from_the_leaving_atom": 107}, {"atoms": "Si2–F3", "group": "F", "length_ang": 1.636, "bond_order": 0.6, "charge": -0.6, "hydrogen_bonds_accepted": 0, "angle_from_the_leaving_atom": 109}, {"atoms": "Si2–O6", "group": "OH(O)", "length_ang": 2.648, "bond_order": 0.1, "charge": -0.46, "hydrogen_bonds_accepted": 1, "angle_from_the_leaving_atom": 73}, {"atoms": "Si2–H11", "group": "H", "length_ang": 1.465, "bond_order": 0.88, "charge": -0.19, "angle_from_the_leaving_atom": 126}], "other_changing_bonds": [{"atoms": "O6–H16", "length_ang": 1.204, "bond_order": 0.43}, {"atoms": "N7–H16", "length_ang": 1.298, "bond_order": 0.43}]}, {"point": "intermediate 1", "what": "an adduct", "molecules": "Si₂H₅O₂F₂⁻ + NH₄⁺ + 3 H₂O", "free_energy_at_25_C_kJ_per_mol": {"ωB97M-V": -14.6, "PBE0-D3(BJ)": -11.2, "r²SCAN-D4": -19.3, "LC-ωPBE-D3(BJ)": -10.4, "CCSD(T)": -7.6, "ωB97M-V in C-PCM": -7.2}, "energy_without_thermal_terms_by_ωB97M-V_kJ_per_mol": -84.4, "centre": "Si2", "centre's_charge": 1.32, "centre's_neighbours": [{"atoms": "Si2–Si4", "group": "SiH₃, which leaves", "length_ang": 2.368, "bond_order": 0.88, "charge": 0.28}, {"atoms": "Si2–F1", "group": "F", "length_ang": 1.736, "bond_order": 0.46, "charge": -0.67, "hydrogen_bonds_accepted": 0, "angle_from_the_leaving_atom": 87}, {"atoms": "Si2–F3", "group": "F", "length_ang": 1.677, "bond_order": 0.54, "charge": -0.59, "hydrogen_bonds_accepted": 1, "angle_from_the_leaving_atom": 119}, {"atoms": "Si2–O6", "group": "O(O)", "length_ang": 1.794, "bond_order": 0.53, "charge": -0.56, "hydrogen_bonds_accepted": 1, "angle_from_the_leaving_atom": 87}, {"atoms": "Si2–H11", "group": "H", "length_ang": 1.483, "bond_order": 0.86, "charge": -0.22, "angle_from_the_leaving_atom": 130}]}, {"point": "saddle 2", "what": "Between the two ends of its descents, Si4–O5 forms, Si2–Si4 breaks, O5–O6 breaks and H18 moves from N7 to O6.", "unstable_mode_per_cm": "404i", "that_mode_mostly_changes": ["O5–O6", "Si4–O5"], "free_energy_at_25_C_kJ_per_mol": {"ωB97M-V": 17.7, "PBE0-D3(BJ)": 9.1, "r²SCAN-D4": -24.6, "LC-ωPBE-D3(BJ)": 38.6, "CCSD(T)": 12.4, "ωB97M-V in C-PCM": 23.7}, "energy_without_thermal_terms_by_ωB97M-V_kJ_per_mol": -41.2, "centre": "Si2", "centre's_charge": 1.43, "centre's_neighbours": [{"atoms": "Si2–Si4", "group": "SiH₃, which leaves", "length_ang": 2.467, "bond_order": 0.68, "charge": 0.29}, {"atoms": "Si2–F1", "group": "F", "length_ang": 1.671, "bond_order": 0.54, "charge": -0.63, "hydrogen_bonds_accepted": 0, "angle_from_the_leaving_atom": 163}, {"atoms": "Si2–F3", "group": "F", "length_ang": 1.683, "bond_order": 0.52, "charge": -0.59, "hydrogen_bonds_accepted": 1, "angle_from_the_leaving_atom": 89}, {"atoms": "Si2–O5", "group": "O(O)", "length_ang": 1.698, "bond_order": 0.67, "charge": -0.57, "hydrogen_bonds_accepted": 1, "angle_from_the_leaving_atom": 73}, {"atoms": "Si2–H11", "group": "H", "length_ang": 1.482, "bond_order": 0.83, "charge": -0.23, "angle_from_the_leaving_atom": 99}], "other_changing_bonds": [{"atoms": "Si4–O5", "length_ang": 2.553, "bond_order": 0.15}, {"atoms": "O5–O6", "length_ang": 1.627, "bond_order": 0.79}], "other_imaginary_modes_counted_as_real_per_cm": ["6i"]}, {"point": "the products' complex", "molecules": "Si₂H₅O₂F₂⁻ + NH₄⁺ + 3 H₂O", "free_energy_at_25_C_kJ_per_mol": {"ωB97M-V": -568.4, "PBE0-D3(BJ)": -538.0, "r²SCAN-D4": -557.7, "LC-ωPBE-D3(BJ)": -556.7, "CCSD(T)": -570.7, "ωB97M-V in C-PCM": -568.1}, "energy_without_thermal_terms_by_ωB97M-V_kJ_per_mol": -645.3, "centre": "Si2", "centre's_charge": 1.71, "centre's_neighbours": [{"atoms": "Si2–Si4", "group": "SiH₃(O), which leaves", "length_ang": 3.047, "bond_order": 0, "charge": 1.02}, {"atoms": "Si2–F1", "group": "F", "length_ang": 1.748, "bond_order": 0.46, "charge": -0.66, "hydrogen_bonds_accepted": 0}, {"atoms": "Si2–F3", "group": "F", "length_ang": 1.713, "bond_order": 0.48, "charge": -0.67, "hydrogen_bonds_accepted": 0}, {"atoms": "Si2–O6", "group": "O(Si)", "length_ang": 1.688, "bond_order": 0.64, "charge": -1.01, "hydrogen_bonds_accepted": 1}, {"atoms": "Si2–O9", "group": "OH", "length_ang": 1.689, "bond_order": 0.68, "charge": -0.88, "hydrogen_bonds_accepted": 1}, {"atoms": "Si2–H11", "group": "H", "length_ang": 1.479, "bond_order": 0.82, "charge": -0.25}]}], "barrier": {"at_25_C_kJ_per_mol": {"ωB97M-V": 32.3, "PBE0-D3(BJ)": 32.0, "r²SCAN-D4": 24.0, "LC-ωPBE-D3(BJ)": 49.0, "CCSD(T)": 38.0, "ωB97M-V in C-PCM": 32.9}, "range_over_the_methods_kJ_per_mol": 25.0, "that_range_as_percent_of_ωB97M-V's_barrier": 77, "by_ωB97M-V_it_runs": "from intermediate 1 to saddle 2", "its_parts_by_ωB97M-V_kJ_per_mol": {"energy_in_a_vacuum": 6.5, "the_continuum": 36.7, "zero_point_energy": -7.5, "thermal_enthalpy": 0.8, "minus_T_times_entropy": -4.2}, "the_same_rise_by_the_structures'_B3LYP-D4_kJ_per_mol": 20.7}, "rates": [{"celsius": 25, "barrier_by_ωB97M-V_kJ_per_mol": 32.3, "log10_of_the_rate_per_second_with_1_mol_per_L_of_etchant_with_its_parts_together": {"ωB97M-V": 7.1, "PBE0-D3(BJ)": 7.2, "r²SCAN-D4": 8.6, "LC-ωPBE-D3(BJ)": 4.2, "CCSD(T)": 6.1, "ωB97M-V in C-PCM": 7.0}}, {"celsius": 80, "barrier_by_ωB97M-V_kJ_per_mol": 37.1, "log10_of_the_rate_per_second_with_1_mol_per_L_of_etchant_with_its_parts_together": {"ωB97M-V": 7.4, "PBE0-D3(BJ)": 6.7, "r²SCAN-D4": 7.9, "LC-ωPBE-D3(BJ)": 5.7, "CCSD(T)": 5.9, "ωB97M-V in C-PCM": 6.6}}], "another_path": {"mechanism": "oxidation in several steps", "points": ["the reactants' complex", {"point": "saddle 3", "what": "Between the two ends of its descents, Si2–O6 forms.", "unstable_mode_per_cm": "34i", "that_mode_mostly_changes": ["Si2–O6"], "free_energy_at_25_C_kJ_per_mol": {"ωB97M-V": 28.6, "PBE0-D3(BJ)": 31.2, "r²SCAN-D4": 26.8, "LC-ωPBE-D3(BJ)": 32.5, "CCSD(T)": 35.6, "ωB97M-V in C-PCM": 28.1}, "energy_without_thermal_terms_by_ωB97M-V_kJ_per_mol": -26.7, "centre": "Si2", "centre's_charge": 1.3, "centre's_neighbours": [{"atoms": "Si2–Si4", "group": "SiH₃, which leaves", "length_ang": 2.347, "bond_order": 0.94, "charge": 0.34}, {"atoms": "Si2–F1", "group": "F", "length_ang": 1.657, "bond_order": 0.56, "charge": -0.62, "hydrogen_bonds_accepted": 0, "angle_from_the_leaving_atom": 102}, {"atoms": "Si2–F3", "group": "F", "length_ang": 1.635, "bond_order": 0.6, "charge": -0.59, "hydrogen_bonds_accepted": 1, "angle_from_the_leaving_atom": 114}, {"atoms": "Si2–O6", "group": "OH(O)", "length_ang": 2.3, "bond_order": 0.21, "charge": -0.41, "hydrogen_bonds_accepted": 0, "angle_from_the_leaving_atom": 83}, {"atoms": "Si2–H11", "group": "H", "length_ang": 1.472, "bond_order": 0.87, "charge": -0.19, "angle_from_the_leaving_atom": 126}], "other_imaginary_modes_counted_as_real_per_cm": ["6i"]}, {"point": "intermediate 2", "what": "an adduct", "molecules": "Si₂H₆O₂F₂ + NH₃ + 3 H₂O", "free_energy_at_25_C_kJ_per_mol": {"ωB97M-V": 21.1, "PBE0-D3(BJ)": 24.9, "r²SCAN-D4": 19.0, "LC-ωPBE-D3(BJ)": 23.3, "CCSD(T)": 28.8, "ωB97M-V in C-PCM": 24.6}, "energy_without_thermal_terms_by_ωB97M-V_kJ_per_mol": -32.9, "centre": "Si2", "centre's_charge": 1.3, "centre's_neighbours": [{"atoms": "Si2–Si4", "group": "SiH₃, which leaves", "length_ang": 2.346, "bond_order": 0.94, "charge": 0.34}, {"atoms": "Si2–F1", "group": "F", "length_ang": 1.636, "bond_order": 0.6, "charge": -0.6, "hydrogen_bonds_accepted": 0, "angle_from_the_leaving_atom": 117}, {"atoms": "Si2–F3", "group": "F", "length_ang": 1.667, "bond_order": 0.55, "charge": -0.63, "hydrogen_bonds_accepted": 0, "angle_from_the_leaving_atom": 99}, {"atoms": "Si2–O5", "group": "OH(O)", "length_ang": 2.218, "bond_order": 0.22, "charge": -0.39, "hydrogen_bonds_accepted": 1, "angle_from_the_leaving_atom": 84}, {"atoms": "Si2–H11", "group": "H", "length_ang": 1.472, "bond_order": 0.88, "charge": -0.19, "angle_from_the_leaving_atom": 125}]}, {"point": "saddle 4", "what": "Between the two ends of its descents, H16 moves from O6 to O9 and H22 moves from O9 to N7.", "unstable_mode_per_cm": "728i", "that_mode_mostly_changes": ["O9–H16", "O6–H16", "N7–H22", "O9–H22"], "free_energy_at_25_C_kJ_per_mol": {"ωB97M-V": 23.5, "PBE0-D3(BJ)": 19.8, "r²SCAN-D4": 8.8, "LC-ωPBE-D3(BJ)": 20.8, "CCSD(T)": 34.2, "ωB97M-V in C-PCM": 23.9}, "energy_without_thermal_terms_by_ωB97M-V_kJ_per_mol": -22.3, "centre": "Si2", "centre's_charge": 1.31, "centre's_neighbours": [{"atoms": "Si2–Si4", "group": "SiH₃, which leaves", "length_ang": 2.353, "bond_order": 0.92, "charge": 0.31}, {"atoms": "Si2–F1", "group": "F", "length_ang": 1.65, "bond_order": 0.58, "charge": -0.61, "hydrogen_bonds_accepted": 0, "angle_from_the_leaving_atom": 116}, {"atoms": "Si2–F3", "group": "F", "length_ang": 1.701, "bond_order": 0.5, "charge": -0.65, "hydrogen_bonds_accepted": 0, "angle_from_the_leaving_atom": 95}, {"atoms": "Si2–O6", "group": "OH(O)", "length_ang": 1.939, "bond_order": 0.38, "charge": -0.43, "hydrogen_bonds_accepted": 0, "angle_from_the_leaving_atom": 89}, {"atoms": "Si2–H11", "group": "H", "length_ang": 1.482, "bond_order": 0.85, "charge": -0.21, "angle_from_the_leaving_atom": 128}], "other_changing_bonds": [{"atoms": "O6–H16", "length_ang": 1.161, "bond_order": 0.46}, {"atoms": "N7–H22", "length_ang": 1.414, "bond_order": 0.34}, {"atoms": "O9–H16", "length_ang": 1.26, "bond_order": 0.38}, {"atoms": "O9–H22", "length_ang": 1.121, "bond_order": 0.52}], "other_imaginary_modes_counted_as_real_per_cm": ["36i"]}, "intermediate 1", "saddle 2", "the products' complex"], "barrier_at_25_C_kJ_per_mol": {"ωB97M-V": 32.3, "PBE0-D3(BJ)": 31.2, "r²SCAN-D4": 26.8, "LC-ωPBE-D3(BJ)": 49.0, "CCSD(T)": 35.6, "ωB97M-V in C-PCM": 30.9}}, "ways_into_side_wells": [{"from": "the reactants' complex", "to": "an adduct", "point": "held point 1", "what": "No lower saddle was found for this part, in which Si2–O10 forms and H25 moves from O10 to N7. In its place this is the structure relaxed with Si2–O10 held apart, from which DFT falls to the bonded side when it's let go.", "force_left_on_that_bond_eV_per_ang": 0.14, "free_energy_at_25_C_kJ_per_mol": {"ωB97M-V": 40.3, "PBE0-D3(BJ)": 43.4, "r²SCAN-D4": 42.9, "LC-ωPBE-D3(BJ)": 43.4, "CCSD(T)": 43.0, "ωB97M-V in C-PCM": 46.3}, "energy_without_thermal_terms_by_ωB97M-V_kJ_per_mol": -15.5, "centre": "Si2", "centre's_charge": 1.33, "centre's_neighbours": [{"atoms": "Si2–Si4", "group": "SiH₃, which leaves", "length_ang": 2.35, "bond_order": 0.95, "charge": 0.36}, {"atoms": "Si2–F1", "group": "F", "length_ang": 1.63, "bond_order": 0.61, "charge": -0.57, "hydrogen_bonds_accepted": 1, "angle_from_the_leaving_atom": 110}, {"atoms": "Si2–F3", "group": "F", "length_ang": 1.622, "bond_order": 0.63, "charge": -0.58, "hydrogen_bonds_accepted": 0, "angle_from_the_leaving_atom": 109}, {"atoms": "Si2–O10", "group": "OH₂", "length_ang": 3.365, "bond_order": 0, "charge": -0.81, "hydrogen_bonds_accepted": 1, "angle_from_the_leaving_atom": 69}, {"atoms": "Si2–H11", "group": "H", "length_ang": 1.474, "bond_order": 0.89, "charge": -0.17, "angle_from_the_leaving_atom": 120}]}, {"from": "intermediate 2", "to": "an adduct", "point": "saddle 5", "what": "Between the two ends of its descents, Si2–O9 forms, Si2–O6 breaks and H23 moves from O9 to O5.", "unstable_mode_per_cm": "36i", "that_mode_mostly_changes": ["Si2–O9"], "free_energy_at_25_C_kJ_per_mol": {"ωB97M-V": 53.4, "PBE0-D3(BJ)": 56.7, "r²SCAN-D4": 49.7, "LC-ωPBE-D3(BJ)": 55.0, "CCSD(T)": 61.1, "ωB97M-V in C-PCM": 58.7}, "energy_without_thermal_terms_by_ωB97M-V_kJ_per_mol": -5.3, "centre": "Si2", "centre's_charge": 1.31, "centre's_neighbours": [{"atoms": "Si2–Si4", "group": "SiH₃, which leaves", "length_ang": 2.341, "bond_order": 0.95, "charge": 0.36}, {"atoms": "Si2–F1", "group": "F", "length_ang": 1.636, "bond_order": 0.6, "charge": -0.6, "hydrogen_bonds_accepted": 0, "angle_from_the_leaving_atom": 105}, {"atoms": "Si2–F3", "group": "F", "length_ang": 1.634, "bond_order": 0.6, "charge": -0.6, "hydrogen_bonds_accepted": 0, "angle_from_the_leaving_atom": 108}, {"atoms": "Si2–O6", "group": "OH(O)", "length_ang": 2.83, "bond_order": 0.06, "charge": -0.45, "hydrogen_bonds_accepted": 0, "angle_from_the_leaving_atom": 71}, {"atoms": "Si2–O9", "group": "OH₂", "length_ang": 2.99, "bond_order": 0.06, "charge": -0.83, "hydrogen_bonds_accepted": 0, "angle_from_the_leaving_atom": 76}, {"atoms": "Si2–H11", "group": "H", "length_ang": 1.464, "bond_order": 0.89, "charge": -0.18, "angle_from_the_leaving_atom": 129}]}], "net_reaction": {"about": "That bond's reaction with the neutral reagent, between separate molecules in the continuum with no explicit water, each at 1 mol/L but for water, which is pure. The path's own products may differ from these, as by taking up water. Against eight measured equilibria, ωB97M-V's net reactions are 28 kJ/mol (109%) too favourable for the four in which HF replaces a borate's OH, and 6 (47%) off on average for the rest.", "smiles": "F[SiH](F)[SiH3] + OO >> F[SiH](F)O[SiH3] + O", "free_energy_at_25_C_kJ_per_mol": {"ωB97M-V": -552.1, "PBE0-D3(BJ)": -526.7, "r²SCAN-D4": -542.3, "LC-ωPBE-D3(BJ)": -540.4, "CCSD(T)": -564.0, "ωB97M-V in C-PCM": -554.6}, "energy_without_thermal_terms_by_ωB97M-V_kJ_per_mol": -567.7}, "other_saddles_or_held_points": {"about": "These are the structures' own B3LYP-D4 energies, with no thermal terms, above the reactants' complex. None is on the paths above.", "list": [{"between": ["an adduct", "an adduct"], "is_a_saddle": true, "energy_kJ_per_mol": 4.2, "changing_bonds_ang": ["O–H 1.27", "O–H 1.45", "N–H 1.24", "O–H 1.06"]}]}, "starts_in_the_search": 9060, "series": ["Si–SiH₃, with H or F on the centre, in which what changes is the number of F groups on the centre", "SiHF₂–SiH₃ with each etchant"], "structures_ang": {"the separate cluster": ["F 0.744 1.172 1.769", "Si -0.167 1.025 0.436", "F 0.447 2.118 -0.592", "Si 0.087 -1.126 -0.465", "H -1.520 1.492 0.795", "H -0.664 -1.192 -1.743", "H 1.530 -1.375 -0.700", "H -0.457 -2.113 0.500"], "the reactants' complex": ["F -1.257 -0.942 3.275", "Si -1.198 -0.194 1.814", "F 0.357 -0.459 1.423", "Si -2.713 -1.351 0.451", "O -1.069 2.459 -0.416", "O -1.170 1.025 -0.425", "N 0.880 -2.450 -1.234", "O 2.819 1.414 -0.307", "O 1.067 2.932 1.116", "O 0.901 0.163 -1.807", "H -1.399 1.219 2.170", "H -3.141 -2.609 1.118", "H -3.905 -0.494 0.233", "H -2.090 -1.685 -0.853", "H -0.302 2.635 0.205", "H -0.408 0.727 -1.016", "H 0.907 -2.528 -0.215", "H 1.659 -3.006 -1.597", "H 0.019 -2.909 -1.541", "H 3.293 0.731 0.192", "H 2.182 0.920 -0.882", "H 1.757 2.363 0.685", "H 0.988 2.599 2.023", "H 0.913 0.291 -2.767", "H 0.909 -0.851 -1.646"], "saddle 1": ["F -0.355 -0.109 3.675", "Si -0.696 0.220 2.102", "F -2.131 0.983 2.289", "Si 0.897 1.747 1.352", "O -2.247 1.643 -0.810", "O -1.221 0.691 -0.450", "N 0.413 0.679 -2.342", "O 1.708 -1.361 1.699", "O 1.090 -2.037 -0.924", "O -1.664 -1.886 -1.140", "H -0.988 -1.090 1.515", "H 0.215 3.016 0.977", "H 1.864 2.053 2.442", "H 1.657 1.244 0.188", "H -1.947 2.462 -0.378", "H -0.442 0.733 -1.367", "H 1.000 -0.146 -2.178", "H 1.020 1.502 -2.387", "H -0.041 0.571 -3.252", "H 1.538 -1.615 0.760", "H 2.603 -0.990 1.696", "H 0.105 -2.086 -1.005", "H 1.410 -2.914 -1.183", "H -2.117 -2.371 -0.434", "H -1.671 -0.938 -0.848"], "intermediate 1": ["F -1.655 -3.366 0.132", "Si -0.288 -2.311 0.313", "F -1.184 -1.348 1.354", "Si -0.427 -1.908 -2.015", "O 1.742 -1.032 1.627", "O 1.100 -1.175 0.321", "N 1.540 1.282 -0.888", "O -1.558 1.355 1.207", "O -1.115 2.082 -1.406", "O 1.033 1.552 2.153", "H 0.464 -3.346 1.063", "H -0.291 -3.191 -2.762", "H -1.779 -1.366 -2.339", "H 0.569 -0.963 -2.593", "H 0.082 1.594 1.898", "H 0.597 1.624 -1.189", "H 2.180 1.257 -1.688", "H 1.912 1.909 -0.167", "H 1.426 0.322 -0.478", "H -1.405 1.823 -0.499", "H -1.574 0.378 1.275", "H 1.481 -0.106 1.881", "H -1.582 1.480 -2.004", "H 1.055 1.784 3.093", "H -2.323 1.669 1.712"], "saddle 2": ["F 1.232 1.511 -0.641", "Si -0.353 1.865 -0.245", "F -0.853 1.324 -1.758", "Si -2.681 1.672 0.550", "O -0.297 1.113 1.276", "O 1.157 0.909 1.978", "N 2.662 -0.830 0.363", "O -0.863 -1.678 1.396", "O 0.699 -2.456 -0.753", "O -0.198 -1.091 -3.008", "H -0.240 3.343 -0.267", "H -2.946 2.428 1.807", "H -3.557 2.286 -0.497", "H -3.191 0.286 0.753", "H 3.164 -0.272 -0.334", "H 0.839 0.525 2.814", "H 1.983 -1.475 -0.120", "H 2.125 -0.190 0.995", "H 3.337 -1.379 0.906", "H -1.822 -1.794 1.314", "H -0.729 -0.707 1.380", "H 0.047 -2.238 -0.046", "H 0.370 -2.000 -1.562", "H -0.403 -0.204 -2.656", "H 0.519 -0.946 -3.644"], "the products' complex": ["F -3.312 -1.290 0.427", "Si -2.087 -0.044 0.393", "F -0.891 1.183 0.388", "Si -2.092 -1.800 -2.097", "O 2.134 2.592 -0.782", "O -1.542 -0.597 -1.105", "N 1.302 -0.102 -1.099", "O 2.169 2.009 1.897", "O -1.347 -0.711 1.757", "O 1.370 -0.627 1.719", "H -3.154 0.977 0.474", "H -1.205 -1.786 -3.287", "H -3.486 -1.552 -2.535", "H -1.999 -3.134 -1.455", "H 1.442 3.253 -0.937", "H 1.580 0.904 -1.134", "H 1.496 -0.454 -0.141", "H 0.282 -0.194 -1.263", "H 1.825 -0.643 -1.794", "H 3.041 2.059 2.316", "H 2.165 2.477 0.201", "H 1.929 1.051 1.912", "H -1.770 -1.522 2.077", "H 1.763 -1.337 2.247", "H 0.388 -0.711 1.824"], "saddle 3": ["F -0.425 -4.263 0.180", "Si -0.044 -2.694 -0.191", "F -1.481 -2.028 0.215", "Si 0.331 -2.835 -2.504", "O 0.101 0.308 -1.560", "O 0.626 -0.516 -0.506", "N 2.291 2.996 1.258", "O -2.066 1.982 1.308", "O -2.482 0.470 -0.922", "O 0.496 1.042 1.568", "H 0.981 -2.437 0.835", "H 1.594 -2.160 -2.887", "H -0.805 -2.224 -3.238", "H 0.418 -4.269 -2.887", "H 0.595 0.078 0.321", "H -2.588 1.733 2.086", "H 2.067 3.556 0.431", "H 3.238 2.636 1.120", "H 2.336 3.645 2.048", "H -2.624 -0.434 -0.597", "H -1.148 1.663 1.497", "H -0.881 0.364 -1.351", "H -2.427 1.021 -0.098", "H 1.197 1.791 1.481", "H 0.699 0.575 2.393"], "intermediate 2": ["F -0.315 -1.215 2.296", "Si -1.212 -1.929 1.129", "F -2.136 -2.873 2.147", "Si -2.928 -0.639 0.184", "O 0.121 -0.685 -0.133", "O -0.186 -0.994 -1.502", "N -0.304 1.412 -2.549", "O 2.641 -1.104 0.171", "O 2.992 1.244 1.476", "O 0.438 1.990 0.755", "H -0.491 -3.006 0.432", "H -4.004 -0.473 1.199", "H -2.473 0.702 -0.250", "H -3.510 -1.359 -0.980", "H 1.116 -0.910 -0.032", "H -0.233 -0.042 -1.930", "H 0.569 1.929 -2.417", "H -1.043 1.961 -2.104", "H -0.498 1.406 -3.553", "H 2.826 -1.844 0.770", "H 2.882 -0.282 0.676", "H 3.626 1.852 1.065", "H 2.100 1.610 1.257", "H 0.181 1.119 0.387", "H -0.159 2.129 1.506"], "saddle 4": ["F 2.514 0.409 0.611", "Si 1.625 1.792 0.470", "F 2.997 2.782 0.649", "Si 0.576 2.562 2.431", "O -0.265 -0.185 1.206", "O 0.076 0.685 0.106", "N 1.518 -2.798 -1.058", "O -2.903 -0.200 0.910", "O 0.053 -0.853 -1.760", "O -2.697 -1.278 -1.593", "H 1.364 2.225 -0.923", "H 0.996 3.962 2.718", "H 0.987 1.740 3.604", "H -0.908 2.547 2.352", "H -1.267 -0.157 1.170", "H 0.098 -0.020 -0.816", "H 1.291 -3.057 -0.093", "H 2.512 -2.555 -1.078", "H 1.398 -3.636 -1.633", "H -2.929 -0.542 -0.020", "H -3.277 0.693 0.866", "H 0.710 -1.719 -1.485", "H 0.411 -0.448 -2.566", "H -1.735 -1.144 -1.759", "H -3.145 -0.803 -2.309"], "held point 1": ["F 2.147 -0.372 0.966", "Si 0.914 -1.174 1.668", "F 1.604 -1.839 2.977", "Si -0.749 0.342 2.344", "O 2.054 2.131 -1.553", "O 2.637 2.202 -0.239", "N -2.544 -2.128 -0.465", "O -0.516 2.616 -1.080", "O 1.596 -0.550 -2.286", "O -0.841 -0.036 -0.968", "H 0.579 -2.293 0.769", "H -0.687 0.455 3.824", "H -0.488 1.667 1.738", "H -2.079 -0.174 1.946", "H 1.097 2.391 -1.384", "H 2.482 1.307 0.123", "H -2.816 -2.685 -1.278", "H -2.109 -2.773 0.200", "H -3.411 -1.804 -0.030", "H -0.637 3.003 -0.200", "H -0.767 1.659 -0.979", "H 2.182 -1.126 -1.773", "H 1.873 0.364 -2.050", "H -0.058 -0.375 -1.452", "H -1.465 -0.809 -0.819"], "saddle 5": ["F 0.080 -1.285 4.080", "Si -0.753 -0.214 3.165", "F -1.834 0.388 4.234", "Si -1.923 -1.506 1.603", "O 0.540 0.634 0.059", "O 0.866 -0.536 0.867", "N -0.516 -0.182 -2.248", "O 1.913 0.324 -3.682", "O -1.635 1.779 1.118", "O 2.741 1.232 -1.242", "H 0.186 0.884 2.927", "H -3.290 -1.761 2.135", "H -2.048 -0.884 0.269", "H -1.229 -2.815 1.481", "H 3.472 0.749 -0.829", "H 0.936 -1.257 0.217", "H 0.269 -0.080 -2.925", "H -0.827 -1.158 -2.222", "H -1.304 0.407 -2.533", "H -1.338 2.599 1.539", "H 2.316 0.627 -2.827", "H -0.154 0.123 -1.275", "H -0.808 1.385 0.714", "H 1.924 1.009 -0.689", "H 2.418 -0.463 -3.936"]}, "run_times": ["search by a learned potential (OrbMol-v2) plus a model of solvation (25 atoms): 845 s on 32 vCPUs (AMD EPYC).", "convergence of saddles, with the descents to their ends, by B3LYP-D4 in C-PCM water, in PySCF, 9 runs (25 atoms): 209 to 1,124 s each on 8 vCPUs (AMD EPYC, Intel Xeon).", "relaxation of the lowest candidates by B3LYP-D4 in C-PCM water, in PySCF, 4 runs (25 atoms): 258 to 863 s each on 8 vCPUs (AMD EPYC).", "vibrations by B3LYP-D4 in C-PCM water, in PySCF, 12 runs (17 to 25 atoms): 131 to 678 s each on 16 vCPUs (AMD EPYC, Intel Xeon).", "def2-TZVPD single points in PySCF, in four functionals in SMD water, and in ωB97M-V also in C-PCM and a vacuum, 18 runs (3 to 25 atoms): 18 to 1,124 s each on 4 vCPUs (AMD EPYC, Intel Xeon).", "search by a learned potential (OrbMol-v2) plus a model of solvation, 4 runs (3 to 9 atoms): 10 to 161 s each on 4 vCPUs (AMD EPYC).", "relaxation of the lowest candidates by B3LYP-D4 in C-PCM water, in PySCF, 9 runs (3 to 17 atoms): 17 to 203 s each on 4 vCPUs (AMD EPYC, Intel Xeon).", "vibrations by B3LYP-D4 in C-PCM water, in PySCF, 4 runs (3 to 9 atoms): 7 to 85 s each on 4 vCPUs (AMD EPYC, Intel Xeon).", "search by a learned potential (OrbMol-v2) plus a model of solvation, 2 runs (17 atoms): 282 to 508 s each on 16 vCPUs (AMD EPYC)."]}